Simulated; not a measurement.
{"formula": "NaLi3(NH2)4", "space_group": "I-4", "property": "surface energy and band edges", "of": {"face": "(1 1 0)", "terminations": ["half a plane of H, with H at 0.38 Å and H at 0.54 Å beneath it as cut", "half a plane of H, with H at 0.30 Å and N at 0.78 Å beneath it as cut"]}, "method": {"name": "r²SCAN on a slab", "program": "dft"}, "notes": ["The cut leaves half of one plane on each side, and a face that ends in a whole plane can have very different values.", "The cut breaks 7.4 Li–N (2.04 to 2.17 Å), 2.5 Na–N (2.48 Å) and 1.2 N–H (1.02 Å) bonds per nm², for the two new faces together.", "The slab's two sides differ, so its energy and stress are their means, and any pair of numbers is in the order of the terminations.", "The slab is bare and stoichiometric. A learned potential (PET-OMat) chose its cut.", "The remaining notes are on the crystal's structure and ground state.", "The gap in r²SCAN is typically 20 to 30% too narrow, by our tests."], "caution": "Some of these results are doubtful; see the notes after them.", "structure": {"cell": {"a": 4.993, "c": 11.474}, "sites": [["Na", "2a", 0, 0, 0], ["Li", "2c", 0, 0.5, 0.25], ["Li", "4e", 0, 0, 0.2386], ["N", "8g", 0.2322, 0.2584, 0.3519], ["H", "8g", 0.0771, 0.6767, 0.6383], ["H", "8g", 0.0958, 0.2566, 0.4184]], "relaxed_in": "r²SCAN", "starting_structure": "a calculated one from the Materials Project", "slab": {"atoms": 160, "thickness_A": 17.7, "surface_cell": {"a": 6.74, "b": 12.05, "gamma": 93.2}}}, "values": {"mean_surface_energy_J_per_m2": null, "ionisation_energy_eV": null, "electron_affinity_eV": null}, "ground_state": {"method": "r²SCAN", "program": "dft", "energy_above_hull_meV_per_atom": 0, "magnetic_order": "none"}, "notes_on_the_results": {"notes": ["As cut, the slab has an electric field inside, from a polar cut or from charge that passes between its sides, and it wasn't relaxed. Another termination of this face needn't have one. Such a field tilts a slab's levels, and makes its energy depend on its thickness. So its figures are unreliable, and none is given as a value."], "on_the_method": {"known_error": "None applies, since it gives no value."}}, "run_times": {"this_property": ["The learned potential PET-OMat, first guess at the structure, which DFT may not use (16 atoms): 15 s on 4 vCPUs (AMD EPYC).", "The learned potential PET-OMat, screening and relaxations of candidate slabs, 4 runs (at most 128 atoms): from 4.1 min (1 face) to 20 min (13 faces) on 16 vCPUs, summing to 38 min.", "r²SCAN relaxation in a fixed cell, 4 runs (9 k-points, cell with vacuum): from 33 s (64 atoms, 6 steps) to 77 s (96 atoms, 8 steps) on 16 vCPUs (Intel Xeon), summing to 3.8 min.", "r²SCAN single point, 21 runs: from 5 s (64 atoms, 4 k-points, cell with vacuum) to 9.3 min (160 atoms, 54 k-points, cell with vacuum) on 16 vCPUs, summing to 29 min.", "r²SCAN single point, 4 runs: from 9 s (16 atoms, 63 k-points) to 17 s (32 atoms, 45 k-points) on 4 vCPUs (Intel Xeon), summing to 53 s.", "r²SCAN single point with band energies, 2 runs (96 atoms, 9 k-points, bands at 20 k-points, cell with vacuum): 46 to 87 s each on 16 vCPUs (Intel Xeon).", "r²SCAN single point with band energies, 2 runs (16 atoms, bands at 1 k-point): 5 s (32 k-points) and 8 s (75 k-points) on 4 vCPUs (Intel Xeon).", "HSE06 single point, 3 runs: from 7 s (16 atoms, 32 k-points) to 57 s (64 atoms, 4 k-points, cell with vacuum) on 16 vCPUs (Intel Xeon), summing to 1.9 min.", "Together these used 20 vCPU-hours.", "These runs were for 6 cuts of its faces together."]}}